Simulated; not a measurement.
{"formula": "Y8P3Te3Se", "space_group": "R-3m", "property": "orbital make-up of the electronic states", "method": {"name": "r²SCAN+rVV10, with Löwdin's projections of the states", "program": "our DFT code", "known_error": "In our tests on 61 crystals, our DFT code and VASP agreed within 0.05 eV on a centre and 1 point on a share nine times in ten, but another choice of orbitals often changes a share by 10 to 60% of itself, and typically moves a centre by 0.1 eV, or by 0.3 for an early metal's d and 0.7 for a metal's p."}, "notes": ["Our DFT code projects the states on free atoms' orbitals, made orthogonal by Löwdin's method, and our own script averages over energy, so counts and shares are approximate.", "A shell's centre is the mean energy of the middle 80% of its filled states, over all its element's atoms, and its marks are the means around their 10% and 90% points. Its count includes its share of the bonds, so a formally empty shell has one too.", "Energies are from the Fermi level, and states are counted down to −17 eV. A shell may have gaps between its marks, so its centre is a mean and needn't be a level. Weight in a distant band can pull a mark far out, and the centre too.", "Densities of states are of both spins, and are converged to about 5%, except beside narrow peaks and in dips. Those at the Fermi level are averaged over about 0.1 eV, so beside a steep edge they take in its tail.", "The rest of the states lies in shells that aren't named, such as most elements' outer s, or in no orbital, as between the atoms. Most metals' empty p shells aren't projected on, so their neighbours' counts and shares take in part of that weight.", "The d shell of Y is wide enough to take in part of the neighbours' states, so its weight in the filled states and at the Fermi level can be too high.", "These states are calculated without spin–orbit coupling, which would split Se 4p and Te 5p."], "values": {"filled_shells": {"Y 4d": {"electrons_per_atom": 2.1, "centre_eV": null, "lower_mark_eV": null, "upper_mark_eV": -0.3}, "P 3p": {"electrons_per_atom": 3.9, "centre_eV": -3.43, "lower_mark_eV": -4.7, "upper_mark_eV": -2.7}, "Te 5s": {"electrons_per_atom": 1.6, "centre_eV": -12.49, "lower_mark_eV": -12.8, "upper_mark_eV": -11.8}, "Te 5p": {"electrons_per_atom": 4.6, "centre_eV": -4.08, "lower_mark_eV": -5.4, "upper_mark_eV": -2.7}, "Se 4p": {"electrons_per_atom": 4.6, "centre_eV": -4.87, "lower_mark_eV": -5.6, "upper_mark_eV": -3.7}}, "states_at_the_fermi_level_per_eV_per_atom": 0.38, "mean_states_per_eV_per_atom_in_ranges_from_the_fermi_level": {"−1.5 to 0 eV": 0.31, "−0.3 to 0 eV": 0.43, "0 to 0.3 eV": 0.34, "0 to 1.5 eV": 0.54}, "shares_at_the_fermi_level_percent": {"Y 4d": 84, "Te 5p": 4, "P 3p": 3, "Se 4p": 1, "the rest": 7}, "states_at_the_fermi_level_per_eV_per_atom_of_its_element": {"Y 4d": 0.61, "P 3p": 0.062, "Te 5s": 0.004, "Te 5p": 0.079, "Se 4p": 0.037}}, "structure": {"cell": {"a": 8.172, "c": 20.689}, "sites": [["Y", "6c", 0, 0, 0.2363], ["Y", "18h", 0.1585, 0.8415, 0.0925], ["P", "9d", 0.5, 0, 0.5], ["Te", "9e", 0.5, 0, 0], ["Se", "3b", 0, 0, 0.5]], "relaxed_in": "r²SCAN+rVV10", "starting_structure": "a calculated one from the Alexandria database"}, "ground_state": {"method": "r²SCAN+rVV10", "program": "our DFT code", "energy_above_hull_meV_per_atom": 53, "magnetic_order": "none"}, "notes_on_the_results": {"notes": ["Part of Y 4d lies far down, among the s bands, which pull its lower mark down to −8.7 eV, and can pull its centre too, which comes out at −3.05 eV, so neither is given as a value.", "Within 1.5 eV of the Fermi level the density of states, per eV and atom and averaged over about 0.1 eV, is highest (0.68) at the upper end of that range. Unaveraged, it is under 0.002, as in a gap or a very light band, from about −1.82 to −1.37 eV."]}, "run_times": {"this_property": ["Our DFT code, r²SCAN+rVV10 single point with density of states (15 atoms, 6×6×6 k-mesh, 10×10×10 k-mesh for the density of states): 59 s on 16 vCPUs (Intel Xeon)."]}}